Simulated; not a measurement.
{"formula": "NbV4Mn5", "space_group": "P4/mmm", "property": "Bader charges", "method": {"name": "r²SCAN, with Bader's analysis of the density", "program": "our DFT code", "known_error": "In our tests on over 100 crystals, our DFT code's and VASP's mean charges of an element differed by 0.01 e in the median, and by about 0.3 e at most, in perchlorates, where our DFT code's match a calculation with all the electrons."}, "notes": ["Sites are numbered by element in the order of the structure's list, and are given only where an element's atoms differ by 0.05 e or more.", "A Bader charge is not an oxidation state: in a salt it's usually smaller, and in an alloy it also counts how the atoms share the space.", "Our own script averages the atoms' charges, and gives any maximum of the density on a bond between two like atoms of a non-metal or metalloid to those atoms.", "Electrons between the atoms, as in an electride, count as an atom's unless the density has a maximum there.", "The remaining notes are on the crystal's structure and ground state.", "r²SCAN can give a metal moments that are too large, or that the real one lacks, and can choose the wrong order.", "r²SCAN's large moments on V made several metals' volumes over 5% too large in our tests."], "values": {"mean_charges_e": {"Nb": 0.35, "V": 0.58, "Mn": -0.53}, "charges_of_unlike_sites_e": {"Mn1": -0.61, "Mn2": -0.45, "Mn3": -0.58}, "mean_basin_volumes_Å3": {"Nb": 17.3, "V": 11.5, "Mn": 14.8}}, "structure": {"cell": {"a": 2.957, "c": 15.725}, "sites": [["Nb", "1a", 0, 0, 0], ["V", "2g", 0, 0, 0.213], ["V", "2g", 0, 0, 0.4046], ["Mn", "1d", 0.5, 0.5, 0.5], ["Mn", "2h", 0.5, 0.5, 0.1213], ["Mn", "2h", 0.5, 0.5, 0.3099]], "relaxed_in": "r²SCAN", "starting_structure": "a calculated one from the Alexandria database"}, "ground_state": {"method": "r²SCAN", "program": "our DFT code", "energy_above_hull_meV_per_atom": 8, "magnetic_order": "antiferromagnetic"}, "run_times": {"this_property": ["Our DFT code, r²SCAN single point with Bader charges (20 atoms, 338 k-points, spin-polarised): 50 s on 16 vCPUs (AMD EPYC)."]}}